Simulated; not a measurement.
{"formula": "Hf2TiPd4As4", "space_group": "Pm", "property": "relaxed structure and formation energy", "method": {"name": "r²SCAN", "program": "dft", "known_error": "On compounds other than oxides and halides in our tests, it missed measured formation enthalpies by 0.06 eV per atom and volumes by 1.6% on average. Its competing phases and elements may have used any of our builds. Put on one zero, their energies agreed within 0.13 meV per atom in nine of ten, but about one magnetic run in fifty ended in another state."}, "notes": ["A learned potential took the relaxation's first steps, and DFT finished it. No distortion of lower symmetry was looked for, except any that an order of spins or orbitals brings, so the crystal may be unstable against one.", "The values with spin–orbit coupling rest on a further run, with no atom moved. All the others leave it out.", "The hull is built from a list of measured and predicted phases of these elements, in the same method. Most of those were relaxed by a learned potential and then loosely by DFT, which in a few left the potential's cell as it was.", "In our tests the cohesive energies of 22 transition metals missed by 0.4 eV per atom on average, and a compound carries its elements' errors in proportion.", "The states at the Fermi level are averaged over about 0.1 eV.", "A label such as Hf1 counts that element's sites, in the structure's order.", "Our list of phases has no other structure of this formula, so none was compared."], "structure": {"cell": {"a": 6.509, "b": 3.878, "c": 7.65, "beta": 90.38}, "sites": [["Hf", "1a", 0, 0, 0], ["Hf", "1b", 0.4255, 0.5, 0.4941], ["Ti", "1a", 0.5084, 0, 0.8703], ["Pd", "1a", 0.1109, 0, 0.6231], ["Pd", "1a", 0.5959, 0, 0.246], ["Pd", "1b", 0.3237, 0.5, 0.1246], ["Pd", "1b", 0.8164, 0.5, 0.743], ["As", "1a", 0.182, 0, 0.3075], ["As", "1a", 0.7047, 0, 0.5629], ["As", "1b", 0.2293, 0.5, 0.811], ["As", "1b", 0.7224, 0.5, 0.0603]], "relaxed_in": "r²SCAN", "before_relaxation": {"source": "a calculated one from the Open Quantum Materials Database", "space_group": "Pm", "cell": {"a": 6.498, "b": 3.911, "c": 7.706, "beta": 90.42}, "sites": [["Hf", "1a", 0, 0, 0], ["Hf", "1b", 0.4264, 0.5, 0.4968], ["Ti", "1a", 0.5082, 0, 0.8721], ["Pd", "1a", 0.1125, 0, 0.6241], ["Pd", "1a", 0.5992, 0, 0.2494], ["Pd", "1b", 0.3229, 0.5, 0.1278], ["Pd", "1b", 0.8152, 0.5, 0.7457], ["As", "1a", 0.1796, 0, 0.3086], ["As", "1a", 0.7065, 0, 0.565], ["As", "1b", 0.23, 0.5, 0.8133], ["As", "1b", 0.7225, 0.5, 0.0632]]}}, "values": {"formation_energy_eV_per_atom": -0.81, "energy_above_hull_meV_per_atom": 14, "cohesive_energy_eV_per_atom": 4.93, "band_gap_eV": 0.0, "states_at_fermi_level_per_eV_per_atom": 0.13, "unenhanced_sommerfeld_coefficient_mJ_per_K2_per_mol_of_atoms": 0.3, "density_g_per_cm3": 9.72, "volume_Å3_per_atom": 17.55, "magnetic_order": "none", "formation_energy_with_spin_orbit_eV_per_atom": -0.806, "band_gap_with_spin_orbit_eV": 0.0, "states_at_fermi_level_with_spin_orbit_per_eV_per_atom": 0.13, "dimensions_of_bonding": 3, "is_polar": true, "nearest_neighbours_Å": {"Pd–As": 2.46, "Hf–As": 2.63, "Ti–As": 2.68}, "neighbours": {"Hf1": "5 As (1 at 2.63, 2 at 2.69 and 2 at 2.85 Å), 6 Pd at 2.98 to 3.24 Å and 2 Ti at 3.34 and 3.46 Å", "Hf2": "5 As (2 at 2.71, 1 at 2.75 and 2 at 2.88 Å), 6 Pd at 2.90 to 3.17 Å and 2 Ti at 3.51 Å", "Ti": "5 As (1 at 2.68, 2 at 2.69 and 2 at 2.79 Å), 6 Pd at 2.93 to 3.19 Å and 4 Hf (1 at 3.34, 1 at 3.46 and 2 at 3.51 Å)", "Pd1": "4 As (1 at 2.46, 2 at 2.53 and 1 at 2.68 Å), 2 Pd at 2.88 Å, 3 Hf (1 at 2.98 and 2 at 2.99 Å) and 1 Ti at 3.19 Å [PdAs₄ tetrahedron, angles 91 to 120°]", "Pd2": "4 As (1 at 2.52, 2 at 2.54 and 1 at 2.74 Å), 2 Pd at 2.78 Å, 1 Ti at 2.93 Å and 3 Hf (2 at 2.94 and 1 at 3.24 Å) [PdAs₄ tetrahedron, angles 96 to 117°]", "Pd3 and Pd4": "4 As at 2.47 to 2.73 Å, 2 Pd at 2.78 to 2.88 Å, 3 Hf at 2.90 to 3.17 Å and 2 Ti at 2.96 to 3.00 Å [PdAs₄ tetrahedron, uneven bonds, angles 93 to 118°]", "As1": "4 Pd (1 at 2.46, 2 at 2.57 and 1 at 2.74 Å) and 3 Hf (1 at 2.63 and 2 at 2.88 Å)", "As2": "4 Pd (2 at 2.49, 1 at 2.52 and 1 at 2.68 Å), 1 Ti at 2.68 Å and 2 Hf at 2.71 Å", "As3": "4 Pd (1 at 2.47, 2 at 2.53 and 1 at 2.73 Å), 2 Ti at 2.69 Å and 3 Hf (1 at 2.75 and 2 at 2.85 Å)", "As4": "4 Pd (1 at 2.51, 2 at 2.54 and 1 at 2.65 Å), 2 Hf at 2.69 Å and 2 Ti at 2.79 Å"}, "shortest_distances_of_other_pairs_Å": {"Hf–Hf": 3.88, "Ti–Ti": 3.88}, "lowest_mixture_of_other_formulas": [{"formula": "Hf3Pd4As4", "space_group": "Pm", "share_of_atoms": 0.565, "formation_energy_eV_per_atom": -0.847, "structure_is_from": "OQMD"}, {"formula": "HfPd5As", "space_group": "P4/mmm", "share_of_atoms": 0.194, "formation_energy_eV_per_atom": -0.684, "structure_is_from": "Alexandria"}, {"formula": "TiAs", "space_group": "P6_3/mmc", "share_of_atoms": 0.182, "formation_energy_eV_per_atom": -1.06, "structure_is_from": "the Materials Project"}, {"formula": "PdAs2", "space_group": "Pa-3", "share_of_atoms": 0.059, "formation_energy_eV_per_atom": -0.345, "structure_is_from": "the Materials Project"}], "energy_above_that_mixture_meV_per_atom": 14}, "notes_on_the_results": {"notes": ["Through its 5 As, Hf1 shares edges with 2 Hf, 2 Ti and 6 Pd, and corners with 4 Hf (Hf–As–Hf 133 to 134°), 4 Ti and 8 Pd. Through its 5 As, Hf2 shares edges with 2 Hf, 2 Ti and 6 Pd, and corners with 4 Hf (Hf–As–Hf 133 to 134°) and 8 Pd. Through its 5 As, Ti shares edges with 4 Hf, 2 Ti and 6 Pd, and corners with 4 Hf and 8 Pd. Through its 4 As, each Pd shares edges with 3 Hf, 1 to 2 Ti and 2 Pd, and corners with 3 to 5 Hf, 0 to 3 Ti and 8 Pd (Pd–As–Pd 98 to 129°).", "The formation energy is relative to hcp Hf, ω-Ti (lower in r²SCAN than its usual form), fcc Pd (ferromagnetic in r²SCAN, unlike the real metal; the moments lower that metal by about 10 meV per Pd atom) and black As (not its usual form).", "No lower state came from starting with parallel or opposed spins.", "It has no gap, as the valence and conduction bands overlap, by at least 0.32 eV.", "With spin–orbit coupling it has no gap, as the valence and conduction bands overlap by at least 0.30 eV. Without it there is none, as they overlap by at least 0.32 eV. The two overlaps come from different k-points, so a change in them needn't all be the coupling's."]}, "run_times": {"relaxation_and_ground_state": ["The learned potential PET-MAD, first guess at the structure, which DFT may not use (11 atoms): 9 s on 4 vCPUs (AMD EPYC).", "r²SCAN single point, 5 runs (11 atoms): from 22 s (168 k-points, light settings) to 33 s (54 k-points, spin-polarised) on 4 vCPUs (AMD EPYC), summing to 2.2 min.", "r²SCAN single point, 8 runs: from 14 s (11 atoms, 168 k-points, spin-polarised, light settings) to 42 s (22 atoms, 96 k-points, spin-polarised, light settings) on 16 vCPUs (AMD EPYC), summing to 3.8 min.", "r²SCAN relaxation (11 atoms, 200 k-points, 6 steps): 26 s on 16 vCPUs (AMD EPYC).", "r²SCAN single point with band energies, 4 runs (11 atoms, 240 k-points): from 14 s (bands at 22 k-points) to 80 s (bands at 1,090 k-points) on 16 vCPUs (AMD EPYC), summing to 2.5 min.", "r²SCAN single point with density of states (11 atoms, 96 k-points, 768-point k-mesh for the density of states): 22 s on 16 vCPUs (AMD EPYC).", "r²SCAN+SOC single point with density of states (11 atoms, 96 k-points, 768-point k-mesh for the density of states): 81 s on 16 vCPUs (AMD EPYC).", "r²SCAN+SOC single point with band energies (11 atoms, 96 k-points, bands at 15 k-points): 35 s on 16 vCPUs (AMD EPYC).", "Together these used 2.5 vCPU-hours."]}}